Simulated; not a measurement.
{"formula": "BaMoFeP2", "space_group": "I-4m2", "property": "plasma frequency and Fermi velocity", "method": {"name": "r²SCAN", "program": "The DFT code and BoltzTraP2 26.3.1", "known_error": "In our tests on 28 metals, its plasma frequencies missed the measured ones by 13% in the median and were mostly too high, most of all in the magnets Fe and FeSn, at 1.7 and 2.6 times the measured."}, "notes": ["BoltzTraP2 interpolated the bands from 210 irreducible k-points. The sums over the Fermi surface are at 300 K, without spin–orbit coupling. The plasma frequency is Drude's, unscreened. All electrons are taken to have one mean free path λ, which isn't calculated. Correlations that make electrons heavier are left out.", "These are the figures of the magnetic order that is given, and can change much with that order.", "The remaining notes are on the crystal's structure and ground state.", "r²SCAN puts the magnetic metals Cr, Fe and Co too low in energy beside many of their compounds, so one that has been made can seem unstable, most of all where that element is among its competing phases.", "r²SCAN can give a metal moments that are too large, or that the real one lacks, and can choose the wrong order."], "caution": "The crystal's structure or ground state is in some doubt; see the notes after the results.", "structure": {"cell": {"a": 3.888, "c": 13.28}, "sites": [["Ba", "2a", 0, 0, 0], ["Mo", "2c", 0, 0.5, 0.25], ["Fe", "2d", 0, 0.5, 0.75], ["P", "4e", 0, 0, 0.3537]], "relaxed_in": "r²SCAN", "starting_structure": "a calculated one from the Alexandria database"}, "values": {"plasma_frequency_eV": 2.47, "rms_fermi_velocity_1e5_m_per_s": 3.56, "resistivity_times_mean_free_path_1e-16_ohm_m2": 30.6, "lowest_plasma_frequency_eV": 1.23, "highest_plasma_frequency_eV": 2.9, "resistivity_times_mean_free_path_along_best_axis_1e-16_ohm_m2": 22.4, "resistivity_times_mean_free_path_along_worst_axis_1e-16_ohm_m2": 115, "spin_polarisation_of_current_percent": -11}, "ground_state": {"method": "r²SCAN", "program": "dft", "energy_above_hull_meV_per_atom": 7, "magnetic_order": "ferromagnetic", "kind_of_order_is_decided_in_this_method": false}, "notes_on_the_results": {"notes": ["The plasma frequency is 2.90 eV in the ab plane and 1.23 along c, with a root mean square of 2.47.", "The resistivity times λ is 22.4 × 10⁻¹⁶ Ω m² in the ab plane and 115 along c, with a harmonic mean of 30.6.", "The mean plasma frequency is 1.65 eV for the majority spin and 1.84 eV for the minority spin, which add in squares. In these sums the two spins have 0.11 and 0.26 states per eV and atom, with root-mean-square velocities of 4.42 and 3.15 × 10⁵ m/s. With one relaxation time, the current's spin polarisation is 11%, in favour of the minority spin.", "The remaining notes are on the crystal's structure and ground state.", "The magnetic order is undecided, since the lowest states are too close to rank with confidence."]}, "run_times": {"this_property": ["r²SCAN single point with band energies (5 atoms, 972 k-points, bands at 87 k-points, spin-polarised): 77 s on 4 vCPUs (Intel Xeon).", "r²SCAN single point with band energies, 2 runs (5 atoms, 972 k-points, spin-polarised): 26 s (bands at 320 k-points) and 30 s (bands at 210 k-points) on 16 vCPUs (Intel Xeon).", "BoltzTraP2, band interpolation and Boltzmann transport, 2 runs (5 atoms, 7 bands): 4 s (87 irreducible k-points) and 4 s (210 irreducible k-points) on 4 vCPUs (Intel Xeon).", "Together these used 21 vCPU-minutes."]}}